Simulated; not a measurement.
{"material": "amorphous Nb₀.₉Er₀.₁O₁.₇₅N₀.₄₄ on 4H-SiC", "family": "amorphous insulators on GaN and silicon carbide", "design": {"channel": "4H-SiC", "host": "Nb", "guest": "Er", "share": 0.1, "nitrogen": 0.2}, "what": "one periodic stack of amorphous Nb₀.₉Er₀.₁O₁.₇₅N₀.₄₄ and 4H-SiC(0001), with two interfaces", "formula": "Er3Nb27C120H24N16O60Si120", "method": "Quenched from the melt with the learned potential PET-MAD, and partly relaxed in r²SCAN (our DFT code) with the channel's inner planes held. The barriers use this stack's line-up, HSE06 edges for the channel, and dielectric-dependent PBE0 edges for the vibrating glass. The channel is two mirrored halves, whose backs are capped with hydrogen and face each other across a gap.", "check_against_measurements": {"summary": "Barriers for holes were compared with 18 photoemission values from three groups, mostly of simple oxides on GaN. A change of insulator within one group's values was 0.63 eV off, against 1.03 eV for predicting no change, but among the metal oxides alone it was hardly better than predicting no change. Barriers for electrons failed the same check (1.6 eV off, no better than no change), and oxynitrides, the interface's own dipole and the other properties are unchecked.", "properties": {"barrier for holes": {"bar": "missed, with an error in a change of 0.63 eV, where 0.5 was allowed and predicting no change gives 1.03", "least_change_taken_as_resolved": "0.65 eV"}}, "failed": {"barrier for electrons": "an error in a change of 1.63 eV, against a bar of 0.50 and 1.60 for predicting no change"}}, "known_limit": "Against 12 measured cases on GaN and SiC, ten of this method's conduction edges were within about 0.8 eV, as often high as low. MgO's was about 3 eV too low, and that of an oxide of Al and Ti 1.5 eV too high. So a change in the barrier for electrons between insulators was no better than predicting none. Where our DFT code holds a lanthanide's 4f shell in the core, it uses pslibrary's PAW files with an added f projector. That projector was set by agreement with VASP, so a repeat in VASP isn't wholly independent.", "caveats": ["The learned potential treated Er as Y. DFT has Er with its 4f shell in the core, so the edges leave out any 4f levels.", "By our own rule, a cell is partly crystallised if its cations' strongest Bragg peak is over half a perfect crystal's. Glassy ones have 0.15 to 0.4 of it, and some lie between.", "The hybrid's gaps of these glasses can miss those of real films by about 2 eV either way. Silica's is 9.9 eV against a measured 8.9 (Afanas'ev and Stesmans, 2000), and MgO's barriers on GaN are 2.3 eV for holes and 0.1 for electrons, against a measured 1.2 and 2.8 (Supardan and colleagues, 2019)."], "quench_ps": 14.4, "partly_crystallised": false, "strongest_bragg_peak_of_the_cations": 0.333, "barriers_ev": {"electrons": 0.348, "holes": 0.326}, "r2scan_gap_at_one_k_point_ev": 0.714, "largest_force_left_ev_angstrom": 0.051, "structure_from_learned_potential": {"lattice_angstrom": [[9.228, 5.328, 0.0], [-9.228, 5.328, 0.0], [0.0, 0.0, 48.957]], "sites_fractional": [["Si", 0.0007, 0.5039, 0.5594], ["Si", 0.1678, 0.8364, 0.5589], ["Si", 0.0009, 0.0024, 0.56], ["Si", 0.1677, 0.3391, 0.5608], ["Si", 0.3329, 0.6667, 0.5595], ["Si", 0.3326, 0.1663, 0.5593], ["Si", 0.5008, 0.5, 0.559], ["Si", 0.6703, 0.8358, 0.5593], ["Si", 0.5019, 0.9997, 0.5599], ["Si", 0.6666, 0.3346, 0.5597], ["Si", 0.834, 0.669, 0.5599], ["Si", 0.836, 0.1728, 0.56], ["C", 0.168, 0.6694, 0.5467], ["C", 0.3361, 0.0014, 0.5469], ["C", 0.1667, 0.1701, 0.5478], ["C", 0.3343, 0.5011, 0.5471], ["C", 0.5014, 0.8335, 0.5476], ["C", 0.4995, 0.3324, 0.5469], ["C", 0.6674, 0.668, 0.5468], ["C", 0.8356, 0.0045, 0.5474], ["C", 0.6671, 0.1676, 0.5474], ["C", 0.8331, 0.5019, 0.5469], ["C", 0.0003, 0.8362, 0.5468], ["C", 0.0018, 0.3372, 0.5469], ["Si", 0.1666, 0.6669, 0.5082], ["Si", 0.334, 0.0002, 0.5082], ["Si", 0.1664, 0.1674, 0.5086], ["Si", 0.3331, 0.4999, 0.5084], ["Si", 0.5001, 0.8332, 0.5085], ["Si", 0.4999, 0.333, 0.5082], ["Si", 0.6669, 0.6669, 0.5083], ["Si", 0.834, 0.001, 0.5085], ["Si", 0.6667, 0.1669, 0.5085], ["Si", 0.8333, 0.5004, 0.5083], ["Si", 0.9998, 0.8337, 0.5083], ["Si", 0.0003, 0.3339, 0.5084], ["C", 0.1667, 0.5, 0.4956], ["C", 0.3333, 0.8333, 0.4956], ["C", 0.1667, 1.0, 0.4956], ["C", 0.3333, 0.3333, 0.4956], ["C", 0.5, 0.6667, 0.4956], ["C", 0.5, 0.1667, 0.4956], ["C", 0.6667, 0.5, 0.4956], ["C", 0.8333, 0.8333, 0.4956], ["C", 0.6667, 1.0, 0.4956], ["C", 0.8333, 0.3333, 0.4956], ["C", 0.0, 0.6667, 0.4956], ["C", 0.0, 0.1667, 0.4956], ["Si", 0.1667, 0.5, 0.4569], ["Si", 0.3333, 0.8333, 0.4569], ["Si", 0.1667, 1.0, 0.4569], ["Si", 0.3333, 0.3333, 0.4569], ["Si", 0.5, 0.6667, 0.4569], ["Si", 0.5, 0.1667, 0.4569], ["Si", 0.6667, 0.5, 0.4569], ["Si", 0.8333, 0.8333, 0.4569], ["Si", 0.6667, 1.0, 0.4569], ["Si", 0.8333, 0.3333, 0.4569], ["Si", 0.0, 0.6667, 0.4569], ["Si", 0.0, 0.1667, 0.4569], ["C", 0.1667, 0.6667, 0.444], ["C", 0.3333, 0.0, 0.444], ["C", 0.1667, 0.1667, 0.444], ["C", 0.3333, 0.5, 0.444], ["C", 0.5, 0.8333, 0.444], ["C", 0.5, 0.3333, 0.444], ["C", 0.6667, 0.6667, 0.444], ["C", 0.8333, 0.0, 0.444], ["C", 0.6667, 0.1667, 0.444], ["C", 0.8333, 0.5, 0.444], ["C", 0.0, 0.8333, 0.444], ["C", 0.0, 0.3333, 0.444], ["Si", 0.1667, 0.6667, 0.4055], ["Si", 0.3333, 0.0, 0.4055], ["Si", 0.1667, 0.1667, 0.4055], ["Si", 0.3333, 0.5, 0.4055], ["Si", 0.5, 0.8333, 0.4055], ["Si", 0.5, 0.3333, 0.4055], ["Si", 0.6667, 0.6667, 0.4055], ["Si", 0.8333, 0.0, 0.4055], ["Si", 0.6667, 0.1667, 0.4055], ["Si", 0.8333, 0.5, 0.4055], ["Si", 0.0, 0.8333, 0.4055], ["Si", 0.0, 0.3333, 0.4055], ["C", 1.0, 0.5, 0.3927], ["C", 0.1667, 0.8333, 0.3927], ["C", 0.0, 0.0, 0.3927], ["C", 0.1667, 0.3333, 0.3927], ["C", 0.3333, 0.6667, 0.3927], ["C", 0.3333, 0.1667, 0.3927], ["C", 0.5, 0.5, 0.3927], ["C", 0.6667, 0.8333, 0.3927], ["C", 0.5, 1.0, 0.3927], ["C", 0.6667, 0.3333, 0.3927], ["C", 0.8333, 0.6667, 0.3927], ["C", 0.8333, 0.1667, 0.3927], ["Si", 1.0, 0.5, 0.354], ["Si", 0.1667, 0.8333, 0.354], ["Si", 0.0, 0.0, 0.354], ["Si", 0.1667, 0.3333, 0.354], ["Si", 0.3333, 0.6667, 0.354], ["Si", 0.3333, 0.1667, 0.354], ["Si", 0.5, 0.5, 0.354], ["Si", 0.6667, 0.8333, 0.354], ["Si", 0.5, 1.0, 0.354], ["Si", 0.6667, 0.3333, 0.354], ["Si", 0.8333, 0.6667, 0.354], ["Si", 0.8333, 0.1667, 0.354], ["C", 0.1667, 0.6667, 0.3412], ["C", 0.3333, 0.0, 0.3412], ["C", 0.1667, 0.1667, 0.3412], ["C", 0.3333, 0.5, 0.3412], ["C", 0.5, 0.8333, 0.3412], ["C", 0.5, 0.3333, 0.3412], ["C", 0.6667, 0.6667, 0.3412], ["C", 0.8333, 0.0, 0.3412], ["C", 0.6667, 0.1667, 0.3412], ["C", 0.8333, 0.5, 0.3412], ["C", 0.0, 0.8333, 0.3412], ["C", 0.0, 0.3333, 0.3412], ["H", 0.1667, 0.6667, 0.3193], ["H", 0.3333, 0.0, 0.3193], ["H", 0.1667, 0.1667, 0.3193], ["H", 0.3333, 0.5, 0.3193], ["H", 0.5, 0.8333, 0.3193], ["H", 0.5, 0.3333, 0.3193], ["H", 0.6667, 0.6667, 0.3193], ["H", 0.8333, 0.0, 0.3193], ["H", 0.6667, 0.1667, 0.3193], ["H", 0.8333, 0.5, 0.3193], ["H", 0.0, 0.8333, 0.3193], ["H", 0.0, 0.3333, 0.3193], ["Si", 0.9999, 0.5051, 0.9987], ["Si", 0.1664, 0.8356, 0.9986], ["Si", 0.9995, 0.0024, 0.0003], ["Si", 0.1665, 0.3348, 1.0], ["Si", 0.3357, 0.6679, 0.9995], ["Si", 0.3323, 0.1663, 1.0], ["Si", 0.4999, 0.5011, 0.0], ["Si", 0.6685, 0.8378, 0.0015], ["Si", 0.5017, 0.9976, 0.9989], ["Si", 0.667, 0.3342, 0.0002], ["Si", 0.8331, 0.6708, 0.9987], ["Si", 0.8336, 0.1715, 0.9992], ["C", 0.1682, 0.6691, 0.0115], ["C", 0.3349, 0.0004, 0.0117], ["C", 0.167, 0.1683, 0.013], ["C", 0.3332, 0.5011, 0.0126], ["C", 0.4993, 0.8332, 0.0134], ["C", 0.4994, 0.3336, 0.0124], ["C", 0.6667, 0.6678, 0.0126], ["C", 0.8353, 0.0055, 0.0132], ["C", 0.6652, 0.1662, 0.0124], ["C", 0.8334, 0.5036, 0.0122], ["C", 0.0, 0.8351, 0.0126], ["C", 0.0011, 0.3383, 0.0122], ["Si", 0.1668, 0.6671, 0.0508], ["Si", 0.3336, 0.9999, 0.0509], ["Si", 0.1666, 0.1668, 0.0515], ["Si", 0.3332, 0.5004, 0.0513], ["Si", 0.4995, 0.8333, 0.0516], ["Si", 0.4998, 0.3332, 0.0513], ["Si", 0.6669, 0.6666, 0.0513], ["Si", 0.8339, 0.0014, 0.0515], ["Si", 0.6662, 0.1661, 0.0511], ["Si", 0.8336, 0.501, 0.051], ["Si", 0.0, 0.8334, 0.0511], ["Si", 0.0001, 0.3344, 0.051], ["C", 0.1667, 0.5, 0.0642], ["C", 0.3333, 0.8333, 0.0642], ["C", 0.1667, 1.0, 0.0642], ["C", 0.3333, 0.3333, 0.0642], ["C", 0.5, 0.6667, 0.0642], ["C", 0.5, 0.1667, 0.0642], ["C", 0.6667, 0.5, 0.0642], ["C", 0.8333, 0.8333, 0.0642], ["C", 0.6667, 1.0, 0.0642], ["C", 0.8333, 0.3333, 0.0642], ["C", 0.0, 0.6667, 0.0642], ["C", 0.0, 0.1667, 0.0642], ["Si", 0.1667, 0.5, 0.1029], ["Si", 0.3333, 0.8333, 0.1029], ["Si", 0.1667, 1.0, 0.1029], ["Si", 0.3333, 0.3333, 0.1029], ["Si", 0.5, 0.6667, 0.1029], ["Si", 0.5, 0.1667, 0.1029], ["Si", 0.6667, 0.5, 0.1029], ["Si", 0.8333, 0.8333, 0.1029], ["Si", 0.6667, 1.0, 0.1029], ["Si", 0.8333, 0.3333, 0.1029], ["Si", 0.0, 0.6667, 0.1029], ["Si", 0.0, 0.1667, 0.1029], ["C", 0.1667, 0.6667, 0.1157], ["C", 0.3333, 0.0, 0.1157], ["C", 0.1667, 0.1667, 0.1157], ["C", 0.3333, 0.5, 0.1157], ["C", 0.5, 0.8333, 0.1157], ["C", 0.5, 0.3333, 0.1157], ["C", 0.6667, 0.6667, 0.1157], ["C", 0.8333, 0.0, 0.1157], ["C", 0.6667, 0.1667, 0.1157], ["C", 0.8333, 0.5, 0.1157], ["C", 0.0, 0.8333, 0.1157], ["C", 0.0, 0.3333, 0.1157], ["Si", 0.1667, 0.6667, 0.1543], ["Si", 0.3333, 0.0, 0.1543], ["Si", 0.1667, 0.1667, 0.1543], ["Si", 0.3333, 0.5, 0.1543], ["Si", 0.5, 0.8333, 0.1543], ["Si", 0.5, 0.3333, 0.1543], ["Si", 0.6667, 0.6667, 0.1543], ["Si", 0.8333, 0.0, 0.1543], ["Si", 0.6667, 0.1667, 0.1543], ["Si", 0.8333, 0.5, 0.1543], ["Si", 0.0, 0.8333, 0.1543], ["Si", 0.0, 0.3333, 0.1543], ["C", 1.0, 0.5, 0.167], ["C", 0.1667, 0.8333, 0.167], ["C", 0.0, 0.0, 0.167], ["C", 0.1667, 0.3333, 0.167], ["C", 0.3333, 0.6667, 0.167], ["C", 0.3333, 0.1667, 0.167], ["C", 0.5, 0.5, 0.167], ["C", 0.6667, 0.8333, 0.167], ["C", 0.5, 1.0, 0.167], ["C", 0.6667, 0.3333, 0.167], ["C", 0.8333, 0.6667, 0.167], ["C", 0.8333, 0.1667, 0.167], ["Si", 1.0, 0.5, 0.2057], ["Si", 0.1667, 0.8333, 0.2057], ["Si", 0.0, 0.0, 0.2057], ["Si", 0.1667, 0.3333, 0.2057], ["Si", 0.3333, 0.6667, 0.2057], ["Si", 0.3333, 0.1667, 0.2057], ["Si", 0.5, 0.5, 0.2057], ["Si", 0.6667, 0.8333, 0.2057], ["Si", 0.5, 1.0, 0.2057], ["Si", 0.6667, 0.3333, 0.2057], ["Si", 0.8333, 0.6667, 0.2057], ["Si", 0.8333, 0.1667, 0.2057], ["C", 0.1667, 0.6667, 0.2186], ["C", 0.3333, 0.0, 0.2186], ["C", 0.1667, 0.1667, 0.2186], ["C", 0.3333, 0.5, 0.2186], ["C", 0.5, 0.8333, 0.2186], ["C", 0.5, 0.3333, 0.2186], ["C", 0.6667, 0.6667, 0.2186], ["C", 0.8333, 0.0, 0.2186], ["C", 0.6667, 0.1667, 0.2186], ["C", 0.8333, 0.5, 0.2186], ["C", 0.0, 0.8333, 0.2186], ["C", 0.0, 0.3333, 0.2186], ["H", 0.1667, 0.6667, 0.2405], ["H", 0.3333, 0.0, 0.2405], ["H", 0.1667, 0.1667, 0.2405], ["H", 0.3333, 0.5, 0.2405], ["H", 0.5, 0.8333, 0.2405], ["H", 0.5, 0.3333, 0.2405], ["H", 0.6667, 0.6667, 0.2405], ["H", 0.8333, 0.0, 0.2405], ["H", 0.6667, 0.1667, 0.2405], ["H", 0.8333, 0.5, 0.2405], ["H", 0.0, 0.8333, 0.2405], ["H", 0.0, 0.3333, 0.2405], ["O", 0.0009, 0.0039, 0.5944], ["O", 0.273, 0.99, 0.9104], ["N", 0.8706, 0.0151, 0.9195], ["Nb", 0.6307, 0.476, 0.6194], ["O", 0.0054, 0.8475, 0.6359], ["O", 0.3838, 0.6649, 0.745], ["Er", 0.7051, 0.9381, 0.6865], ["O", 0.6902, 0.8335, 0.786], ["O", 0.8914, 0.6944, 0.7623], ["Nb", 0.4989, 0.8195, 0.9428], ["O", 0.6161, 0.8031, 0.8568], ["Nb", 0.523, 0.0157, 0.6323], ["O", 0.0119, 0.369, 0.6375], ["O", 0.3586, 0.4787, 0.8552], ["Nb", 0.9665, 0.8191, 0.8477], ["O", 0.6561, 0.6618, 0.6372], ["O", 0.6097, 0.6888, 0.687], ["O", 0.1638, 0.3523, 0.5945], ["O", 0.8355, 0.97, 0.6449], ["Nb", 0.8064, 0.8199, 0.6199], ["O", 0.1588, 0.6634, 0.6386], ["O", 0.6901, 0.8431, 0.5929], ["O", 0.6743, 0.3324, 0.9669], ["O", 0.1625, 0.1737, 0.9272], ["N", 0.1607, 0.8407, 0.851], ["O", 0.9606, 0.3204, 0.9189], ["Nb", 0.7328, 0.2347, 0.73], ["O", 0.3621, 0.9203, 0.7967], ["Nb", 0.7057, 0.4723, 0.8384], ["O", 0.7237, 0.084, 0.8767], ["N", 0.7659, 0.4851, 0.7996], ["N", 0.3881, 0.6918, 0.8071], ["O", 0.6144, 0.0855, 0.7534], ["O", 0.507, 0.4888, 0.5923], ["O", 0.6052, 0.5875, 0.7555], ["N", 0.542, 0.3413, 0.8637], ["Nb", 0.1961, 0.5294, 0.6214], ["O", 0.1701, 0.3311, 0.9663], ["Nb", 0.2028, 0.0227, 0.6214], ["Nb", 0.2634, 0.7664, 0.8183], ["N", 0.8449, 0.1952, 0.9643], ["N", 0.676, 0.3419, 0.5952], ["N", 0.0015, 0.5127, 0.5948], ["O", 0.351, 0.6734, 0.9653], ["O", 0.0933, 0.6359, 0.7987], ["N", 0.517, 0.3868, 0.6494], ["O", 0.9881, 0.8363, 0.9239], ["O", 0.6382, 0.8449, 0.7274], ["O", 0.6298, 0.2936, 0.7127], ["O", 0.5058, 0.9906, 0.5939], ["Nb", 0.9872, 0.1897, 0.9388], ["O", 0.7929, 0.1471, 0.7026], ["O", 0.4367, 0.8589, 0.9113], ["O", 0.1386, 0.7021, 0.9078], ["Nb", 0.0165, 0.676, 0.9364], ["O", 0.3209, 0.6536, 0.593], ["Er", 0.9981, 0.1708, 0.6242], ["Nb", 0.4724, 0.5173, 0.6689], ["O", 0.3334, 0.7368, 0.8575], ["O", 0.997, 0.006, 0.9667], ["O", 0.1697, 0.1449, 0.6412], ["O", 0.9073, 0.9361, 0.8674], ["N", 0.8351, 0.6761, 0.5954], ["O", 0.3189, 0.15, 0.5929], ["O", 0.3955, 0.4581, 0.7031], ["Nb", 0.4783, 0.6471, 0.8357], ["O", 0.843, 0.1902, 0.5936], ["O", 0.3527, 0.0194, 0.6417], ["N", 0.606, 0.5841, 0.8199], ["N", 0.6736, 0.846, 0.9669], ["O", 0.4875, 0.4903, 0.9665], ["Nb", 0.3698, 0.3424, 0.8798], ["O", 0.8266, 0.5054, 0.6371], ["N", 0.844, 0.6288, 0.8585], ["O", 0.9126, 0.8124, 0.8117], ["Nb", 0.7981, 0.3284, 0.9389], ["N", 0.1575, 0.8394, 0.594], ["Nb", 0.349, 0.3595, 0.9401], ["Nb", 0.9202, 0.5505, 0.7763], ["O", 0.3294, 0.5251, 0.6463], ["O", 0.8865, 0.4039, 0.7506], ["Nb", 0.7956, 0.8307, 0.9399], ["O", 0.4478, 0.0323, 0.8659], ["Nb", 0.0194, 0.6907, 0.6165], ["Nb", 0.6135, 0.205, 0.8738], ["O", 0.3237, 0.454, 0.9118], ["O", 0.6603, 0.2258, 0.9125], ["Nb", 0.7317, 0.6879, 0.7883], ["O", 0.3214, 0.161, 0.9661], ["N", 0.6371, 0.7747, 0.9157], ["O", 0.6977, 0.1782, 0.6411], ["O", 0.835, 0.6853, 0.965], ["Er", 0.5162, 0.8708, 0.7704], ["Nb", 0.285, 0.8487, 0.8802], ["Nb", 0.1798, 0.0034, 0.9395], ["O", 0.7491, 0.311, 0.8467], ["Nb", 0.7435, 0.9301, 0.8845], ["O", 0.8482, 0.5118, 0.9226], ["Nb", 0.5197, 0.64, 0.7283], ["Nb", 0.8297, 0.3508, 0.6188], ["N", 0.159, 0.8396, 0.9633], ["O", 0.9934, 0.5182, 0.9649], ["O", 0.2253, 0.1823, 0.8693], ["O", 0.445, 0.3039, 0.9165], ["O", 0.5048, 0.9755, 0.9653], ["O", 0.5302, 0.8842, 0.6537]]}, "structure_after_r2scan": {"lattice_angstrom": [[9.228, 5.328, 0.0], [-9.228, 5.328, 0.0], [0.0, 0.0, 48.957]], "sites_fractional": [["Si", 0.9998, 0.5018, 0.5594], ["Si", 0.1671, 0.8342, 0.5591], ["Si", 1.0, 0.0004, 0.5601], ["Si", 0.1662, 0.3361, 0.5608], ["Si", 0.3317, 0.6644, 0.5597], ["Si", 0.3318, 0.1642, 0.5594], ["Si", 0.4997, 0.4981, 0.559], ["Si", 0.6689, 0.8335, 0.5594], ["Si", 0.501, 0.9978, 0.5605], ["Si", 0.6663, 0.333, 0.5596], ["Si", 0.8331, 0.667, 0.56], ["Si", 0.8349, 0.1703, 0.56], ["C", 0.1674, 0.6676, 0.5467], ["C", 0.3356, 0.9997, 0.5472], ["C", 0.1661, 0.1681, 0.5478], ["C", 0.3333, 0.4992, 0.5472], ["C", 0.5003, 0.8317, 0.5478], ["C", 0.4986, 0.3308, 0.547], ["C", 0.6664, 0.6664, 0.5469], ["C", 0.8344, 0.0024, 0.5474], ["C", 0.6661, 0.1654, 0.5475], ["C", 0.8326, 0.5005, 0.5468], ["C", 0.9996, 0.8346, 0.5469], ["C", 0.0008, 0.3351, 0.5469], ["Si", 0.1666, 0.6666, 0.5083], ["Si", 0.334, 0.9999, 0.5084], ["Si", 0.1663, 0.1671, 0.5087], ["Si", 0.333, 0.4995, 0.5084], ["Si", 0.4999, 0.8328, 0.5086], ["Si", 0.4997, 0.3325, 0.5083], ["Si", 0.6667, 0.6666, 0.5083], ["Si", 0.8338, 0.0007, 0.5085], ["Si", 0.6664, 0.1663, 0.5086], ["Si", 0.8332, 0.5002, 0.5083], ["Si", 0.9996, 0.8334, 0.5084], ["Si", 0.0002, 0.3337, 0.5084], ["C", 0.1667, 0.5, 0.4956], ["C", 0.3333, 0.8333, 0.4956], ["C", 0.1667, 1.0, 0.4956], ["C", 0.3333, 0.3333, 0.4956], ["C", 0.5, 0.6667, 0.4956], ["C", 0.5, 0.1667, 0.4956], ["C", 0.6667, 0.5, 0.4956], ["C", 0.8333, 0.8333, 0.4956], ["C", 0.6667, 1.0, 0.4956], ["C", 0.8333, 0.3333, 0.4956], ["C", 0.0, 0.6667, 0.4956], ["C", 0.0, 0.1667, 0.4956], ["Si", 0.1667, 0.5, 0.4569], ["Si", 0.3333, 0.8333, 0.4569], ["Si", 0.1667, 1.0, 0.4569], ["Si", 0.3333, 0.3333, 0.4569], ["Si", 0.5, 0.6667, 0.4569], ["Si", 0.5, 0.1667, 0.4569], ["Si", 0.6667, 0.5, 0.4569], ["Si", 0.8333, 0.8333, 0.4569], ["Si", 0.6667, 1.0, 0.4569], ["Si", 0.8333, 0.3333, 0.4569], ["Si", 0.0, 0.6667, 0.4569], ["Si", 0.0, 0.1667, 0.4569], ["C", 0.1667, 0.6667, 0.444], ["C", 0.3333, 0.0, 0.444], ["C", 0.1667, 0.1667, 0.444], ["C", 0.3333, 0.5, 0.444], ["C", 0.5, 0.8333, 0.444], ["C", 0.5, 0.3333, 0.444], ["C", 0.6667, 0.6667, 0.444], ["C", 0.8333, 0.0, 0.444], ["C", 0.6667, 0.1667, 0.444], ["C", 0.8333, 0.5, 0.444], ["C", 0.0, 0.8333, 0.444], ["C", 0.0, 0.3333, 0.444], ["Si", 0.1667, 0.6667, 0.4055], ["Si", 0.3333, 0.0, 0.4055], ["Si", 0.1667, 0.1667, 0.4055], ["Si", 0.3333, 0.5, 0.4055], ["Si", 0.5, 0.8333, 0.4055], ["Si", 0.5, 0.3333, 0.4055], ["Si", 0.6667, 0.6667, 0.4055], ["Si", 0.8333, 0.0, 0.4055], ["Si", 0.6667, 0.1667, 0.4055], ["Si", 0.8333, 0.5, 0.4055], ["Si", 0.0, 0.8333, 0.4055], ["Si", 0.0, 0.3333, 0.4055], ["C", 1.0, 0.5, 0.3927], ["C", 0.1667, 0.8333, 0.3927], ["C", 0.0, 0.0, 0.3927], ["C", 0.1667, 0.3333, 0.3927], ["C", 0.3333, 0.6667, 0.3927], ["C", 0.3333, 0.1667, 0.3927], ["C", 0.5, 0.5, 0.3927], ["C", 0.6667, 0.8333, 0.3927], ["C", 0.5, 1.0, 0.3927], ["C", 0.6667, 0.3333, 0.3927], ["C", 0.8333, 0.6667, 0.3927], ["C", 0.8333, 0.1667, 0.3927], ["Si", 1.0, 0.5, 0.354], ["Si", 0.1667, 0.8333, 0.354], ["Si", 0.0, 0.0, 0.354], ["Si", 0.1667, 0.3333, 0.354], ["Si", 0.3333, 0.6667, 0.354], ["Si", 0.3333, 0.1667, 0.354], ["Si", 0.5, 0.5, 0.354], ["Si", 0.6667, 0.8333, 0.354], ["Si", 0.5, 1.0, 0.354], ["Si", 0.6667, 0.3333, 0.354], ["Si", 0.8333, 0.6667, 0.354], ["Si", 0.8333, 0.1667, 0.354], ["C", 0.1667, 0.6667, 0.3412], ["C", 0.3333, 0.0, 0.3412], ["C", 0.1667, 0.1667, 0.3412], ["C", 0.3333, 0.5, 0.3412], ["C", 0.5, 0.8333, 0.3412], ["C", 0.5, 0.3333, 0.3412], ["C", 0.6667, 0.6667, 0.3412], ["C", 0.8333, 0.0, 0.3412], ["C", 0.6667, 0.1667, 0.3412], ["C", 0.8333, 0.5, 0.3412], ["C", 0.0, 0.8333, 0.3412], ["C", 0.0, 0.3333, 0.3412], ["H", 0.1667, 0.6667, 0.3193], ["H", 0.3333, 0.0, 0.3193], ["H", 0.1667, 0.1667, 0.3193], ["H", 0.3333, 0.5, 0.3193], ["H", 0.5, 0.8333, 0.3193], ["H", 0.5, 0.3333, 0.3193], ["H", 0.6667, 0.6667, 0.3193], ["H", 0.8333, 0.0, 0.3193], ["H", 0.6667, 0.1667, 0.3193], ["H", 0.8333, 0.5, 0.3193], ["H", 0.0, 0.8333, 0.3193], ["H", 0.0, 0.3333, 0.3193], ["Si", 0.9992, 0.5019, 0.9992], ["Si", 0.165, 0.833, 0.9989], ["Si", 0.9981, 0.9994, 0.0002], ["Si", 0.1655, 0.3319, 0.0001], ["Si", 0.3343, 0.6653, 1.0], ["Si", 0.331, 0.1633, 0.0], ["Si", 0.4987, 0.4983, 0.0002], ["Si", 0.6677, 0.8351, 0.0017], ["Si", 0.5007, 0.9953, 0.9992], ["Si", 0.6662, 0.3313, 0.0003], ["Si", 0.8323, 0.668, 0.9992], ["Si", 0.833, 0.1687, 0.9994], ["C", 0.1672, 0.6668, 0.0118], ["C", 0.3341, 0.9982, 0.0118], ["C", 0.1658, 0.1657, 0.013], ["C", 0.3322, 0.4987, 0.0126], ["C", 0.4987, 0.8311, 0.0135], ["C", 0.4989, 0.3312, 0.0124], ["C", 0.6656, 0.6652, 0.0127], ["C", 0.8343, 0.0029, 0.0132], ["C", 0.6647, 0.164, 0.0125], ["C", 0.8325, 0.5007, 0.0124], ["C", 0.9992, 0.833, 0.0127], ["C", 0.0005, 0.3357, 0.0123], ["Si", 0.1667, 0.6666, 0.0509], ["Si", 0.3335, 0.9995, 0.0509], ["Si", 0.1663, 0.1663, 0.0513], ["Si", 0.3329, 0.4998, 0.0513], ["Si", 0.4995, 0.8329, 0.0516], ["Si", 0.4997, 0.3327, 0.0512], ["Si", 0.6666, 0.6661, 0.0513], ["Si", 0.8338, 0.001, 0.0515], ["Si", 0.6661, 0.1656, 0.0511], ["Si", 0.8333, 0.5004, 0.051], ["Si", 0.9998, 0.8332, 0.0511], ["Si", 0.0001, 0.3339, 0.051], ["C", 0.1667, 0.5, 0.0642], ["C", 0.3333, 0.8333, 0.0642], ["C", 0.1667, 1.0, 0.0642], ["C", 0.3333, 0.3333, 0.0642], ["C", 0.5, 0.6667, 0.0642], ["C", 0.5, 0.1667, 0.0642], ["C", 0.6667, 0.5, 0.0642], ["C", 0.8333, 0.8333, 0.0642], ["C", 0.6667, 1.0, 0.0642], ["C", 0.8333, 0.3333, 0.0642], ["C", 0.0, 0.6667, 0.0642], ["C", 0.0, 0.1667, 0.0642], ["Si", 0.1667, 0.5, 0.1029], ["Si", 0.3333, 0.8333, 0.1029], ["Si", 0.1667, 1.0, 0.1029], ["Si", 0.3333, 0.3333, 0.1029], ["Si", 0.5, 0.6667, 0.1029], ["Si", 0.5, 0.1667, 0.1029], ["Si", 0.6667, 0.5, 0.1029], ["Si", 0.8333, 0.8333, 0.1029], ["Si", 0.6667, 1.0, 0.1029], ["Si", 0.8333, 0.3333, 0.1029], ["Si", 0.0, 0.6667, 0.1029], ["Si", 0.0, 0.1667, 0.1029], ["C", 0.1667, 0.6667, 0.1157], ["C", 0.3333, 0.0, 0.1157], ["C", 0.1667, 0.1667, 0.1157], ["C", 0.3333, 0.5, 0.1157], ["C", 0.5, 0.8333, 0.1157], ["C", 0.5, 0.3333, 0.1157], ["C", 0.6667, 0.6667, 0.1157], ["C", 0.8333, 0.0, 0.1157], ["C", 0.6667, 0.1667, 0.1157], ["C", 0.8333, 0.5, 0.1157], ["C", 0.0, 0.8333, 0.1157], ["C", 0.0, 0.3333, 0.1157], ["Si", 0.1667, 0.6667, 0.1543], ["Si", 0.3333, 0.0, 0.1543], ["Si", 0.1667, 0.1667, 0.1543], ["Si", 0.3333, 0.5, 0.1543], ["Si", 0.5, 0.8333, 0.1543], ["Si", 0.5, 0.3333, 0.1543], ["Si", 0.6667, 0.6667, 0.1543], ["Si", 0.8333, 0.0, 0.1543], ["Si", 0.6667, 0.1667, 0.1543], ["Si", 0.8333, 0.5, 0.1543], ["Si", 0.0, 0.8333, 0.1543], ["Si", 0.0, 0.3333, 0.1543], ["C", 1.0, 0.5, 0.167], ["C", 0.1667, 0.8333, 0.167], ["C", 0.0, 0.0, 0.167], ["C", 0.1667, 0.3333, 0.167], ["C", 0.3333, 0.6667, 0.167], ["C", 0.3333, 0.1667, 0.167], ["C", 0.5, 0.5, 0.167], ["C", 0.6667, 0.8333, 0.167], ["C", 0.5, 1.0, 0.167], ["C", 0.6667, 0.3333, 0.167], ["C", 0.8333, 0.6667, 0.167], ["C", 0.8333, 0.1667, 0.167], ["Si", 1.0, 0.5, 0.2057], ["Si", 0.1667, 0.8333, 0.2057], ["Si", 0.0, 0.0, 0.2057], ["Si", 0.1667, 0.3333, 0.2057], ["Si", 0.3333, 0.6667, 0.2057], ["Si", 0.3333, 0.1667, 0.2057], ["Si", 0.5, 0.5, 0.2057], ["Si", 0.6667, 0.8333, 0.2057], ["Si", 0.5, 1.0, 0.2057], ["Si", 0.6667, 0.3333, 0.2057], ["Si", 0.8333, 0.6667, 0.2057], ["Si", 0.8333, 0.1667, 0.2057], ["C", 0.1667, 0.6667, 0.2186], ["C", 0.3333, 0.0, 0.2186], ["C", 0.1667, 0.1667, 0.2186], ["C", 0.3333, 0.5, 0.2186], ["C", 0.5, 0.8333, 0.2186], ["C", 0.5, 0.3333, 0.2186], ["C", 0.6667, 0.6667, 0.2186], ["C", 0.8333, 0.0, 0.2186], ["C", 0.6667, 0.1667, 0.2186], ["C", 0.8333, 0.5, 0.2186], ["C", 0.0, 0.8333, 0.2186], ["C", 0.0, 0.3333, 0.2186], ["H", 0.1667, 0.6667, 0.2405], ["H", 0.3333, 0.0, 0.2405], ["H", 0.1667, 0.1667, 0.2405], ["H", 0.3333, 0.5, 0.2405], ["H", 0.5, 0.8333, 0.2405], ["H", 0.5, 0.3333, 0.2405], ["H", 0.6667, 0.6667, 0.2405], ["H", 0.8333, 0.0, 0.2405], ["H", 0.6667, 0.1667, 0.2405], ["H", 0.8333, 0.5, 0.2405], ["H", 0.0, 0.8333, 0.2405], ["H", 0.0, 0.3333, 0.2405], ["O", 0.9987, 0.0013, 0.5945], ["O", 0.2717, 0.9751, 0.911], ["N", 0.8647, 0.0069, 0.9193], ["Nb", 0.631, 0.4742, 0.6186], ["O", 0.0047, 0.8425, 0.6363], ["O", 0.3661, 0.628, 0.7473], ["Er", 0.6933, 0.9128, 0.6875], ["O", 0.6759, 0.8028, 0.7854], ["O", 0.8821, 0.6689, 0.7627], ["Nb", 0.4976, 0.8148, 0.944], ["O", 0.6155, 0.7786, 0.8564], ["Nb", 0.5185, 0.0098, 0.6331], ["O", 0.0081, 0.3598, 0.6371], ["O", 0.3533, 0.4581, 0.8561], ["Nb", 0.9568, 0.791, 0.8477], ["O", 0.6558, 0.6582, 0.6376], ["O", 0.6026, 0.6642, 0.6875], ["O", 0.1595, 0.3446, 0.5946], ["O", 0.8337, 0.9639, 0.6449], ["Nb", 0.8033, 0.8148, 0.6197], ["O", 0.1554, 0.6559, 0.6388], ["O", 0.6872, 0.8385, 0.593], ["O", 0.6736, 0.3261, 0.967], ["O", 0.1583, 0.1648, 0.9275], ["N", 0.1511, 0.8132, 0.8514], ["O", 0.961, 0.3174, 0.9192], ["Nb", 0.7165, 0.2017, 0.7316], ["O", 0.3465, 0.8878, 0.796], ["Nb", 0.6957, 0.4471, 0.8386], ["O", 0.7129, 0.059, 0.8762], ["N", 0.7597, 0.455, 0.7996], ["N", 0.3803, 0.6679, 0.8079], ["O", 0.6064, 0.0544, 0.7557], ["O", 0.5042, 0.4862, 0.5923], ["O", 0.5965, 0.5634, 0.7543], ["N", 0.5403, 0.3213, 0.8651], ["Nb", 0.1928, 0.5213, 0.6211], ["O", 0.1677, 0.3252, 0.9663], ["Nb", 0.1999, 0.0202, 0.6213], ["Nb", 0.2519, 0.7382, 0.8187], ["N", 0.8432, 0.1873, 0.9645], ["N", 0.6763, 0.3385, 0.5949], ["N", 0.9998, 0.509, 0.5949], ["O", 0.3479, 0.6695, 0.9657], ["O", 0.081, 0.6057, 0.7993], ["N", 0.5179, 0.3781, 0.6482], ["O", 0.9874, 0.829, 0.9243], ["O", 0.6094, 0.8162, 0.7268], ["O", 0.6043, 0.2519, 0.7152], ["O", 0.5047, 0.9879, 0.5944], ["Nb", 0.9835, 0.1826, 0.9388], ["O", 0.7747, 0.1149, 0.7033], ["O", 0.4382, 0.8456, 0.9111], ["O", 0.1377, 0.6903, 0.9093], ["Nb", 0.0162, 0.669, 0.9377], ["O", 0.3186, 0.6491, 0.5932], ["Er", 0.9922, 0.1626, 0.624], ["Nb", 0.4654, 0.5006, 0.6688], ["O", 0.331, 0.7177, 0.858], ["O", 0.9931, 0.9997, 0.9666], ["O", 0.168, 0.1451, 0.6404], ["O", 0.9034, 0.9081, 0.8686], ["N", 0.8342, 0.6716, 0.5956], ["O", 0.3178, 0.1467, 0.593], ["O", 0.3781, 0.4346, 0.7017], ["Nb", 0.4737, 0.6236, 0.8362], ["O", 0.8426, 0.186, 0.5937], ["O", 0.3463, 0.012, 0.642], ["N", 0.5972, 0.5553, 0.8195], ["N", 0.6708, 0.8393, 0.9669], ["O", 0.4861, 0.4867, 0.9667], ["Nb", 0.3676, 0.323, 0.8808], ["O", 0.8271, 0.5001, 0.6372], ["N", 0.8368, 0.601, 0.8589], ["O", 0.9013, 0.7889, 0.8118], ["Nb", 0.7964, 0.3234, 0.9386], ["N", 0.1558, 0.8336, 0.5942], ["Nb", 0.3475, 0.3523, 0.9408], ["Nb", 0.9107, 0.5224, 0.7761], ["O", 0.3247, 0.5156, 0.6454], ["O", 0.8722, 0.3737, 0.75], ["Nb", 0.7938, 0.8219, 0.9404], ["O", 0.4387, 0.0123, 0.8659], ["Nb", 0.0198, 0.6868, 0.6169], ["Nb", 0.6115, 0.1805, 0.8736], ["O", 0.3216, 0.4424, 0.912], ["O", 0.6602, 0.2143, 0.9124], ["Nb", 0.7257, 0.6636, 0.7884], ["O", 0.3188, 0.1557, 0.9663], ["N", 0.6379, 0.7571, 0.9155], ["O", 0.6931, 0.1742, 0.6408], ["O", 0.8345, 0.6796, 0.9656], ["Er", 0.4998, 0.8374, 0.7713], ["Nb", 0.2822, 0.8292, 0.8805], ["Nb", 0.1779, 0.9963, 0.939], ["O", 0.7397, 0.2858, 0.8457], ["Nb", 0.7402, 0.9084, 0.885], ["O", 0.843, 0.5063, 0.9237], ["Nb", 0.5009, 0.6093, 0.7289], ["Nb", 0.8279, 0.3459, 0.6187], ["N", 0.1583, 0.8336, 0.9637], ["O", 0.9936, 0.5124, 0.9654], ["O", 0.224, 0.1611, 0.8711], ["O", 0.4391, 0.2884, 0.9178], ["O", 0.5031, 0.9709, 0.9655], ["O", 0.5278, 0.8795, 0.6545]]}, "definitions": "The barrier for holes is the channel's valence edge less the insulator's, and that for electrons is the insulator's conduction edge less the channel's. By our own rule, the glass's valence edge passes over one filled level for every 20 anions, which in oxides usually puts it 0.2 to 0.7 eV under the highest, and with nitrogen can put it further. Its conduction edge passes over up to as many empty levels that are spread over fewer than ten atoms.", "run_times": ["r²SCAN and HSE06 on the channel's crystal in our DFT code (8 atoms): 8 s on 16 vCPUs (Intel Xeon).", "melt, quench and vibrations of the glass with PET-MAD, 6 runs (102 atoms): 1,256 to 2,113 s each on 4 vCPUs (AMD EPYC).", "r²SCAN relaxation of the glass in our DFT code, 6 runs (102 atoms): 345 to 819 s each on 16 vCPUs (Intel Xeon).", "levels of the glass in our DFT code, once with HSE06 and twice with dielectric-dependent PBE0, 6 runs (102 atoms): 449 to 739 s each on 16 vCPUs (Intel Xeon).", "melt and quench of the insulator on the channel with PET-MAD, 10 runs (274 atoms): 526 to 1,353 s each on 16 vCPUs (AMD EPYC, Intel Xeon).", "r²SCAN relaxation of the stack in our DFT code, 10 runs (370 atoms): 293 to 1,108 s each on 16 vCPUs (Intel Xeon)."]}